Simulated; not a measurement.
{"formula": "AgAlO2", "space_group": "Pna2_1", "property": "point defect", "of": {"defect": "N on O's site", "site": ["O", "4a", 0.1217, 0.1735, 0.4355]}, "method": {"name": "HSE06 supercell at one k-point, with the atoms held where r²SCAN left them after a search in PBEsol, and corrected for its size, with a higher spin's energy counted from its closed shell's by a second code", "program": "VASP 6.6.1, with our DFT code for the band gap and the permittivities, our DFT code for the energy of a higher spin against its closed shell, and pydefect 0.10.1 for the correction", "known_error": "Only two deep acceptors' levels were checked, which were 0.06 and 0.13 eV deeper than measured. None of those checks against measurement had a state whose energy was counted from its closed shell's by a second code, as one is here."}, "notes": ["The remaining notes are on the crystal's structure and ground state.", "A real form can lie above another if it is made at high pressure or temperature. DFT can also misrank two forms, as r²SCAN puts rutile above anatase, and hcp Co above bcc.", "r²SCAN puts Cu's and Ag's filled d levels too high, so such a compound's gap is typically 0.8 to 1.5 eV too narrow, and can close."], "structure": {"cell": {"a": 5.395, "b": 6.97, "c": 5.417}, "sites": [["Ag", "4a", 0.053, 0.135, 0], ["Al", "4a", 0.0643, 0.6245, -0.0002], ["O", "4a", 0.0313, 0.5682, 0.3145], ["O", "4a", 0.1217, 0.1735, 0.4355]], "relaxed_in": "r²SCAN", "starting_structure": "a measured one from the Crystallography Open Database"}, "values": {"host_band_gap_eV": 2.39, "stable_charges": [1, 0, -1], "transition_levels": [{"charges": "+1/0", "above_valence_band_eV": null, "below_conduction_band_eV": null}, {"charges": "0/-1", "above_valence_band_eV": 1.83, "below_conduction_band_eV": 0.55}]}, "ground_state": {"method": "r²SCAN", "program": "our DFT code", "energy_above_hull_meV_per_atom": 83, "magnetic_order": "none"}, "notes_on_the_results": {"notes": ["Charges from +1 to −1 were calculated, in a supercell of 64 atoms whose images lie 10.3 Å apart. There, at one mean-value k-point, away from Γ, VASP relaxed eight defect structures with PBEsol, and then, with r²SCAN, the best at each charge that the defect held. A relaxation stops, often at its first step in the second functional, once it is predicted to gain under 4 meV more in the first or 8 meV in the second, and that gain is counted. One that runs out of steps may have up to 50 meV left. The size correction (after Kumagai and Oba) uses a static permittivity of 7.6 to 9.8 by axis. Of two sites it is on the one that is lowest at a charge of −1, by 0.19 eV in PBEsol. Its other charges were started only there, and on another site its levels may differ.", "VASP then ran HSE06 on four of the defect's structures and on the perfect cell, with the atoms held. Those are the states that were stable in r²SCAN or might become so, and the hybrid hasn't tested any other charge. The valence-band top is the perfect cell's highest level, moved by r²SCAN's step from its k-point to the true top, and the gap of 2.4 eV is HSE06's by our DFT code.", "As the Fermi level rises through the gap, the defect's charge goes from +1 to 0, then −1. (0/−1) lies 1.83 eV above the valence-band top and 0.55 eV below the conduction-band bottom.", "At a charge of −1, it has 2 Al at 1.81 Å and 2 Ag at 2.13 to 2.23 Å, where O had 2 Al at 1.76 Å and 2 Ag at 2.37 to 2.40 Å. At a charge of 0, with one unpaired electron and 48% of the atoms' spin on one N, it has 2 Al at 1.85 Å and 2 Ag at 2.14 to 2.24 Å, where O had 2 Al at 1.76 Å and 2 Ag at 2.37 to 2.40 Å. At a charge of +1, with two unpaired electrons and 59% of the atoms' spin on one N and one Ag, it has 2 Al at 1.89 Å and 2 Ag at 2.11 to 2.33 Å, where O had 2 Al at 1.76 Å and 2 Ag at 2.37 to 2.40 Å, and lies 0.3 Å off the site.", "Where a closed shell's last filled and first empty orbitals lay close in energy and were at least partly localised, our DFT code relaxed it in r²SCAN both without spin and as a triplet. For the charge of +1, where they lay 0.24 eV apart, the triplet was then relaxed in VASP too, and there it lies 0.06 eV lower than the closed shell, and so takes its place. So the spin at +1 is unsure in r²SCAN. Our DFT code then ran HSE06 on both spins, each held at its own structure in r²SCAN. The higher spin's energy is VASP's for the closed shell plus our DFT code's difference, and its atoms' spins are our DFT code's, by Hirshfeld's partition. In HSE06 the triplet at +1 is 0.30 eV lower than the closed shell, and takes its place. No state with opposed spins and no net moment was sought.", "Each charge's spin was chosen in PBEsol, unless a triplet was run as above, and at a k-point that splits degenerate levels, so a higher one may be the true one. Only the nearest neighbours are listed, so longer bonds may be left out.", "With two or more holes, this defect may have a lower structure than the search found, since the atoms around it can then bond or move in more ways than were tried. So the values that this is likeliest to change aren't given, and the others are for the structures that were found.", "The remaining notes are on the crystal's structure and ground state.", "The crystal lies 83 meV per atom above another structure of this formula, a measured one (COD 1509232) in space group P6_3/mmc."]}, "run_times": {"this_property": ["Our DFT code, r²SCAN single point (16 atoms, 54 k-points): 9 s on 4 vCPUs (AMD EPYC).", "Our DFT code, HSE06 single point (16 atoms, 90 k-points): 58 s on 16 vCPUs (AMD EPYC).", "Our DFT code, r²SCAN single point with band energies (16 atoms, 108 k-points, bands at 4 k-points): 19 s on 4 vCPUs (AMD EPYC).", "Our DFT code, r²SCAN DFPT Γ-point phonons, permittivity and Born charges with their ground state (16 atoms, 96 k-points, further k-points of its own for the field's response): 84 s on 16 vCPUs (AMD EPYC).", "pydefect, finite-size charge corrections, 19 runs: 2 to 4 s each on 4 vCPUs (AMD EPYC), summing to 50 s.", "Our DFT code, r²SCAN relaxation of a supercell's atoms, to compare its spins, 2 runs (64 atoms, 1 k-point): 51 s (1 step) and 3.6 min (spin-polarised, 5 steps) on 4 vCPUs (Intel Xeon).", "Our DFT code, HSE06 single point of a supercell, to compare its spins, 2 runs (64 atoms, 1 k-point): 4.4 min and 6.4 min (spin-polarised) on 4 vCPUs (Intel Xeon).", "Its runs, timed or not, include those on the perfect crystal, and the semilocal search for the defect's structures."]}}